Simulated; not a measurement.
{"formula": "Mg3Mn4S8", "space_group": "C2/m", "property": "plasma frequency and Fermi velocity", "method": {"name": "r²SCAN", "program": "The DFT code and BoltzTraP2 26.3.1", "known_error": "In our tests on 28 metals, its plasma frequencies missed the measured ones by 13% in the median and were mostly too high, most of all in the magnets Fe and FeSn, at 1.7 and 2.6 times the measured."}, "notes": ["BoltzTraP2 interpolated the bands from 1550 irreducible k-points. The sums over the Fermi surface are at 300 K, without spin–orbit coupling. The plasma frequency is Drude's, unscreened. All electrons are taken to have one mean free path λ, which isn't calculated. Correlations that make electrons heavier are left out.", "These are the figures of the magnetic order that is given, and can change much with that order.", "The remaining notes are on the crystal's structure and ground state.", "Without a U, r²SCAN can turn an insulating sulfide or selenide with moments into a metal, as r²SCAN did GaV₄S₈ in our tests, though most such metals had no gap in HSE06 either.", "r²SCAN can give a metal moments that are too large, or that the real one lacks, and can choose the wrong order."], "caution": "The crystal's structure or ground state is in some doubt; see the notes after the results.", "values": {"plasma_frequency_eV": 2.06, "rms_fermi_velocity_1e5_m_per_s": 4.22, "resistivity_times_mean_free_path_1e-16_ohm_m2": 53.0, "lowest_plasma_frequency_eV": 1.94, "highest_plasma_frequency_eV": 2.13, "resistivity_times_mean_free_path_along_best_axis_1e-16_ohm_m2": 47.1, "resistivity_times_mean_free_path_along_worst_axis_1e-16_ohm_m2": 67.4, "spin_polarisation_of_current_percent": 100}, "structure": {"cell": {"a": 10.265, "b": 10.258, "c": 7.263, "beta": 134.92}, "sites": [["Mg", "2a", 0, 0, 0], ["Mg", "4e", 0.25, 0.25, 0], ["Mn", "2b", 0, 0.5, 0], ["Mn", "2d", 0, 0.5, 0.5], ["Mn", "4f", 0.25, 0.25, 0.5], ["S", "4g", 0, 0.2501, 0], ["S", "4h", 0, 0.2603, 0.5], ["S", "4i", 0.2609, 0, 0.4998], ["S", "4i", 0.2678, 0, 0.0342]], "relaxed_in": "r²SCAN", "starting_structure": "a calculated one from the Alexandria database"}, "ground_state": {"method": "r²SCAN", "program": "dft", "energy_above_hull_meV_per_atom": 34, "magnetic_order": "ferrimagnetic", "kind_of_order_is_decided_in_this_method": false}, "notes_on_the_results": {"notes": ["The plasma frequency is 2.13 eV along b, 2.09 at 3° from a and 1.94 at 3° from the normal to the ab plane, with a root mean square of 2.06.", "The resistivity times λ is 47.1 × 10⁻¹⁶ Ω m² along b, 48.7 at 2° from a and 67.4 at 2° from the normal to the ab plane, with a harmonic mean of 53.0.", "The mean plasma frequency is 2.06 eV for the majority spin and 0.00 eV for the minority spin, which add in squares. In these sums the two spins have 0.16 and 0.00 states per eV and atom. With one relaxation time, the current's spin polarisation is 100%, in favour of the majority spin.", "The remaining notes are on the crystal's structure and ground state.", "The magnetic order is undecided, since the lowest states are too close to rank with confidence."]}, "run_times": {"this_property": ["r²SCAN single point with band energies, 10 runs (15 atoms, 360 k-points, spin-polarised): from 30 s (bands at 91 k-points) to 71 s (bands at 516 k-points) on 16 vCPUs (AMD EPYC), summing to 9.7 min.", "BoltzTraP2, band interpolation and Boltzmann transport, 4 runs (15 atoms, 5 bands): from 4 s (91 irreducible k-points) to 16 s (1,550 irreducible k-points) on 4 vCPUs (Intel Xeon), summing to 29 s.", "Together these used 2.6 vCPU-hours."]}}